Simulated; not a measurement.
{"formula": "MnFeRhAl", "space_group": "P-4m2", "property": "electric field gradients and quadrupole couplings", "method": {"name": "r²SCAN", "program": "dft", "known_error": "In our tests on 74 crystals, none a known magnet or with a U, 83 quadrupole couplings lay typically 10% from the measured ones, but small ones can be far off, and in four salts with nearly degenerate d orbitals Fe's Mössbauer splittings were mostly 1.6 to 3 times too large."}, "notes": ["The gradients are for atoms at rest. Vzz is the tensor's principal value of largest size. A coupling is the size of eQVzz/h, for the isotope's tabulated quadrupole moment Q (Stone, IAEA, INDC(NDS)-0833, 2021). A site's number counts its element's sites in the structure's order.", "The gradients are those of the magnetic state, whose order, uneven filling of the orbitals or slight distortion can give a site a gradient or an asymmetry that the structure's symmetry forbids. Where it makes a site's atoms differ, the largest is given. An NQR line leaves out the hyperfine field of that order, which would split it.", "The remaining notes are on the crystal's structure and ground state.", "r²SCAN puts the magnetic metals Cr, Fe and Co too low in energy beside many of their compounds, so one that has been made can seem unstable, most of all where that element is among its competing phases.", "r²SCAN can give a metal moments that are too large, or that the real one lacks, and can choose the wrong order."], "caution": "Some of these results are doubtful; see the notes after them.", "values": {"sites": {"Mn1": {"Vzz_1e21_V_per_m2": -0.11, "asymmetry": 0.0, "isotope": "55Mn", "quadrupole_coupling_size_MHz": 0.914, "highest_NQR_line_MHz": 0.274}, "Mn2": {"Vzz_1e21_V_per_m2": -1.48, "asymmetry": 0.0, "isotope": "55Mn", "quadrupole_coupling_size_MHz": 11.8, "highest_NQR_line_MHz": 3.54}, "Fe": {"Vzz_1e21_V_per_m2": 6.21, "asymmetry": 0.29}, "Rh": {"Vzz_1e21_V_per_m2": 3.74, "asymmetry": 0.75}, "Al1": {"Vzz_1e21_V_per_m2": -0.35, "asymmetry": 0.0, "Vzz_axis": "along c", "isotope": "27Al", "quadrupole_coupling_size_MHz": 1.23, "highest_NQR_line_MHz": 0.37}, "Al2": {"Vzz_1e21_V_per_m2": -0.07, "asymmetry": 0.0, "Vzz_axis": "along c", "isotope": "27Al", "quadrupole_coupling_size_MHz": 0.25, "highest_NQR_line_MHz": 0.075}}}, "structure": {"cell": {"a": 4.021, "c": 6.525}, "sites": [["Mn", "1a", 0, 0, 0], ["Mn", "1c", 0.5, 0.5, 0.5], ["Fe", "2g", 0, 0.5, 0.2436], ["Rh", "2g", 0, 0.5, 0.7465], ["Al", "1b", 0.5, 0.5, 0], ["Al", "1d", 0, 0, 0.5]], "relaxed_in": "r²SCAN", "starting_structure": "a calculated one from the Open Quantum Materials Database"}, "ground_state": {"method": "r²SCAN", "program": "dft", "energy_above_hull_meV_per_atom": 159, "magnetic_order": "ferrimagnetic", "kind_of_order_is_decided_in_this_method": false}, "notes_on_the_results": {"notes": ["By Löwdin's projections, Al1's p orbital along the axis of Vzz holds 0.93 electrons, and the two across it 0.90 each on average; Al2's p orbital along the axis of Vzz holds 0.90 electrons, and the two across it 0.88 each on average. These counts move charge from anions to cations, so they compare only between sites with like neighbours, and to about 0.03 electron. In our tests an imbalance of under 0.2 electron followed the gradient poorly.", "At Mn1, Mn2, Fe and Rh, a coarser mesh of k-points may change the gradient by up to a quarter, or by 0.04 × 10²¹ V/m² where it is small.", "The remaining notes are on the crystal's structure and ground state.", "The crystal's structure is within 0.1 Å of space group I-4m2.", "The crystal's relaxation began in space group F-43m with 4 atoms in the primitive cell, and didn't keep that symmetry.", "The magnetic order is undecided, since the lowest states are too close to rank with confidence."]}, "run_times": {"this_property": ["r²SCAN single point with electric field gradients, 2 runs (16 atoms, spin-polarised): 2.0 min (432 k-points) and 2.6 min (864 k-points) on 16 vCPUs (Intel Xeon).", "r²SCAN single point (16 atoms, 432 k-points, spin-polarised): 1.7 min on 16 vCPUs (AMD EPYC).", "Together these used 1.7 vCPU-hours."]}}